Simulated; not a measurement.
{"formula": "Cu2(PO4)F", "space_group": "C2/c", "property": "magnetic ordering temperature, exchange couplings and magnons", "method": {"name": "r²SCAN fit to collinear orders' energies, with a classical Monte Carlo", "program": "The DFT code and UppASD 6.0.2", "known_error": "Our tests had too few crystals with such spins to give its error."}, "notes": ["These values belong to the calculated collinear order, which may well not be the real one, and another order would have others.", "The couplings are from the energies of collinear orders, with the relaxed crystal held. 80 runs were made, in cells of up to 64 atoms. The k-meshes have 16 to 30 points.", "This fit gave KCuF₃ five times its measured temperature, so with spins on Cu its temperatures may be far too high.", "The model leaves out anisotropy, which can hold a collinear order against a small gain.", "The Curie–Weiss temperature is much rougher than an ordering temperature, and can have the wrong sign where couplings compete.", "A coupling's neighbours are the number of such pairs that an atom of its first site has, on average.", "With the same couplings, quantum spins S would have mean-field and Curie–Weiss temperatures (S + 1)/S times as large as these classical ones.", "An element's sites are numbered as they come in the structure.", "The remaining notes are on the crystal's structure and ground state.", "r²SCAN can choose the wrong magnetic order, or give one to a crystal that really has none."], "caution": "Some of these results are doubtful; see the notes after them.", "values": {"neel_temperature_K": null, "mean_field_temperature_K": null, "curie_weiss_temperature_K": -60, "model_keeps_the_order": false, "magnon_bandwidth_meV": null, "mean_spins_with_what_they_induce_μB": {"Cu1": 1.0, "Cu2": 1.0}, "chief_couplings": [{"pair": "Cu1–Cu2", "distance_Å": 3.21, "neighbours": 1, "spins": "opposed", "J_meV": -2.38}, {"pair": "Cu1–Cu2", "distance_Å": 3.29, "neighbours": 1, "spins": "half opposed", "J_meV": -2.54}, {"pair": "Cu1–Cu2", "distance_Å": 3.79, "neighbours": 1, "spins": "opposed", "J_meV": -5.53}, {"pair": "Cu1–Cu2", "distance_Å": 3.88, "neighbours": 1, "spins": "half opposed", "J_meV": 0.05}, {"pair": "Cu1–Cu2", "distance_Å": 4.51, "neighbours": 1, "spins": "half opposed", "J_meV": 0.54}, {"pair": "Cu1–Cu2", "distance_Å": 4.71, "neighbours": 1, "spins": "parallel", "J_meV": 0.13}, {"pair": "Cu1–Cu2", "distance_Å": 5.04, "neighbours": 1, "spins": "half opposed", "J_meV": -0.11}, {"pair": "Cu1–Cu2", "distance_Å": 5.08, "neighbours": 1, "spins": "half opposed", "J_meV": -0.17}, {"pair": "Cu1–Cu2", "distance_Å": 5.76, "neighbours": 1, "spins": "parallel", "J_meV": -0.08}, {"pair": "Cu1–Cu2", "distance_Å": 6.23, "neighbours": 1, "spins": "opposed", "J_meV": -0.2}, {"pair": "Cu1–Cu2", "distance_Å": 6.46, "neighbours": 1, "spins": "parallel", "J_meV": -0.18}, {"pair": "Cu1–Cu2", "distance_Å": 6.46, "neighbours": 1, "spins": "half opposed", "J_meV": 0.12}, {"pair": "Cu1–Cu1", "distance_Å": 3.37, "neighbours": 1, "spins": "half opposed", "J_meV": -1.04}, {"pair": "Cu1–Cu1", "distance_Å": 3.54, "neighbours": 1, "spins": "half opposed", "J_meV": 0.59}, {"pair": "Cu1–Cu1", "distance_Å": 4.81, "neighbours": 1, "spins": "parallel", "J_meV": 0.41}, {"pair": "Cu1–Cu1", "distance_Å": 5.83, "neighbours": 2, "spins": "half opposed", "J_meV": 0.14}, {"pair": "Cu1–Cu1", "distance_Å": 5.85, "neighbours": 2, "spins": "half opposed", "J_meV": 0.11}, {"pair": "Cu1–Cu1", "distance_Å": 5.87, "neighbours": 2, "spins": "opposed", "J_meV": -1.04}, {"pair": "Cu2–Cu2", "distance_Å": 3.38, "neighbours": 1, "spins": "parallel", "J_meV": 0.78}, {"pair": "Cu2–Cu2", "distance_Å": 4.95, "neighbours": 2, "spins": "half opposed", "J_meV": -0.55}, {"pair": "Cu2–Cu2", "distance_Å": 5.35, "neighbours": 1, "spins": "parallel", "J_meV": 0.1}, {"pair": "Cu2–Cu2", "distance_Å": 6.18, "neighbours": 2, "spins": "opposed", "J_meV": -4.14}]}, "structure": {"cell": {"a": 12.71, "b": 6.179, "c": 10.051, "beta": 119.2}, "sites": [["Cu", "8f", 0.0618, 0.2422, 0.0026], ["Cu", "8f", 0.1524, 0.3832, 0.3489], ["P", "8f", 0.1717, 0.1082, 0.8013], ["O", "8f", 0.0769, 0.0738, 0.6349], ["O", "8f", 0.137, 0.3046, 0.8679], ["O", "8f", 0.1824, 0.0853, 0.402], ["O", "8f", 0.2041, 0.3466, 0.1889], ["F", "8f", 0.0256, 0.3794, 0.4042]], "relaxed_in": "r²SCAN", "starting_structure": "a measured one from the Crystallography Open Database"}, "ground_state": {"method": "r²SCAN", "program": "dft", "energy_above_hull_meV_per_atom": 0, "magnetic_order": "antiferromagnetic"}, "notes_on_the_results": {"notes": ["They are fitted to E = −Σ J e·e over pairs of unit vectors, so a positive J favours parallel spins. There are 44 couplings, out to 7.4 Å, which take in those of longer bonds. Of the couplings, 22 are too small to tell from none, and taken as none. The fit misses the energies by 0.06 meV per spin, where those energies span 15 meV per spin.", "All of one atom's couplings add up to: Cu1 +10.5, Cu2 +17.2 meV. In such a sum each counts as positive where it favours this order. In the model, parallel spins lie 15 meV per spin above this order, with the structure held.", "Cooled in UppASD, the model ends in a spiral or canted state, 1.1 meV per spin below this order. That gain is 14.0% of the cooled state's energy. In that state the Cu1–Cu2 pairs at 3.29 Å that are parallel in this order have a mean cosine of −0.99, and the Cu1–Cu1 pairs at 5.87 Å that are opposed in this order have a mean cosine of −0.28.", "In a classical Monte Carlo (UppASD) the cooled state orders at 30 K, against 64 K in mean field. Since that state isn't the collinear order that was calculated, neither of its temperatures is given as a value.", "The remaining notes are on the crystal's structure and ground state.", "Without a U, the gap in r²SCAN of a compound with moments on an open d shell can be several times too narrow."]}, "run_times": {"this_property": ["r²SCAN single point, 80 runs (spin-polarised): from 9 s (32 atoms, 30 k-points) to 71 s (64 atoms, 18 k-points) on 16 vCPUs (AMD EPYC), summing to 45 min.", "UppASD, classical Heisenberg Monte Carlo temperature scan with the model's ground state (16 spins and 156 couplings per cell, supercells of some thousands of spins): 32 s on 16 vCPUs (AMD EPYC).", "Together these used 12 vCPU-hours."]}}